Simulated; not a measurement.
{"title": "Surface group's replacement, on AlN(10-10), with one NH₂ on each top Al and one H on each top N: N₂H₄ replaces a surface NH₂ with NHNH₂, releasing NH₃", "sort": "surface group's replacement", "process": "Steps of this sort occur in a surface's treatment before or during atomic layer deposition. These molecules and this surface are one of many combinations that were calculated for comparison, and need not be a working process.", "equation": "NH₂* + N₂H₄ → NHNH₂* + NH₃", "notation": "A star marks what is bound to the surface.", "surface": "AlN(10-10), with one NH₂ on each top Al and one H on each top N", "molecules": ["N₂H₄, hydrazine", "NH₃, ammonia"], "series": [{"series": "on several surfaces: N₂H₄ replaces a surface NH₂ with NHNH₂, releasing NH₃", "what_changes": "the surface", "here": "AlN(10-10), with one NH₂ on each top Al and one H on each top N"}, {"series": "on AlN(10-10), with one NH₂ on each top Al and one H on each top N: HY replaces a surface NH₂ with Y, releasing NH₃", "what_changes": "the molecule HY", "here": "N₂H₄"}], "method": {"slab": "The slab was cut from the bulk crystal, with 4 bilayers and the same ending on its back. That and the lowest 2 bilayers are held. The best arrangements from annealing with the learned potential PET-MAD-S were at most 0.01 eV lower in DFT. The cell has r²SCAN+rVV10's own lattice constants. For this record DFT relaxed all but the 72 held atoms of the slab's 144 (Al₄₈N₆₀H₃₆), in a periodic cell of 10.56 by 9.95 Å at 118° (0.93 nm²) that is 30 Å high. Any DFT that went into making the slab beforehand, as for its lattice constants, was done in our DFT code, another plane-wave PAW code.", "dft": "Plane-wave PAW DFT in VASP 6.6.1, with a cutoff of 500 eV, the Γ point alone, Gaussian smearing of 0.01 eV and a dipole correction. Each gas is one molecule in a box, at the same cutoff. The PAW datasets are VASP's Al, H_GW and N_GW_new, whose projectors are applied in real space on slabs. Structures were converged on r²SCAN+rVV10's own forces, to 0.03 eV/Å unless a doubt says otherwise, by our optimiser, in which a learned potential only chooses the next point. Each energy is then a single point from a fresh start, with its total moment held at a whole number. Where a closed shell on a slab had orbitals that polarise easily, or a narrow gap, a start with opposed moments was tried too, and a triplet if that won, if the gap was narrow or, in r²SCAN+rVV10, if one atom had filled and empty levels close together. A molecule with a small gap was tried at other total moments. Other methods began from r²SCAN+rVV10's moments, and on a slab kept an open shell's total. The lowest state is given, and that search can miss a lower one. The values in HSE06-D3(BJ), rev-vdW-DF2 and RPBE are such single points on r²SCAN+rVV10's structures, and not those methods' own minima or saddles. RPBE has no dispersion term, so can put a state that dispersion binds, as it does a large adsorbed molecule, far too high. Short launches in RPBE start each run, seed its spins, and print the charges of r²SCAN+rVV10's orbitals, which they then hold still. Their energies and forces, of which VASP can warn, aren't used.", "search": "Paths were searched with the potential PET-MAD (PET-MAD-S 1.6, learned from r²SCAN without spin), with D3(BJ) added. From 2 choices of reacting atoms it relaxed 224 poses with the bonds half made, tried to climb from 32 of them to saddles, and drove the bonds from 20 other starts, and found 37 paths, repeats included. The choices were of these sorts: in place of an NH₂ bonded to one Al, with the molecule's hydrogen going straight to the NH₂; in place of an NH₂ bonded to one Al, with the molecule's proton passed on by an NH₂ bonded to one Al. A second learned potential made 153 further searches for saddles and relaxed 200 poses of the adsorbed gas. 10 of the lowest paths were then tried in DFT. The record gives one that runs downhill from the gas if there is one, and otherwise the lowest, preferring those without side reactions. Each saddle has a negative curvature in DFT, and was followed down on both sides. A lower path, or another reaction altogether, may exist. Any barrier between the gas and the path's start wasn't searched for in DFT.", "zero_point_terms": "They are harmonic, from the vibrations of 14 atoms at and around the reacting bonds, with all the others held. Each is for r²SCAN+rVV10's own states, and needn't suit a method whose value is between others. DFT's are from central differences of 0.03 Å, which soften the turning of an X–H, so that a free H₂'s or HF's reads up to about 200i cm⁻¹. "}, "known_errors": ["This sort of step hasn't been checked against measurements. Where 17 of our saddles' energies from the gas were set against experiments, mostly for small molecules on silicon and metals, r²SCAN+rVV10 was off by 0.38 eV on average (70% of their mean size), and too low in 16. On the same structures the error was 0.30 eV (55%) in rev-vdW-DF2, 0.28 eV (51%) in RPBE. These checks, and any counts of repeated searches, are from calculations in our DFT code, another code. On our DFT code's structures for 81 cases, VASP's barriers and energies differed from that code's by a mean 0.016 eV in r²SCAN+rVV10 (1.4% of their mean size), by 0.009 eV or less in HSE06-D3(BJ) and RPBE (under 1%), and by 0.031 eV in rev-vdW-DF2 (3%). In the 38 quickest of 64 cases that were repeated whole, r²SCAN+rVV10's values differed by a median 0.013 eV (1%). But three of those searches ended with another path or site, and had values up to fourfold, or 1.5 eV, apart.", "In 97 random steps of this kind, searched with one potential, a second search with twice the tries found a path more than 0.1 eV lower, or one with no barrier, in 16, where barriers averaged 0.9 eV. Three slower ones hadn't ended, and neither search can find a mechanism that wasn't among its routes.", "In our DFT code, a finer k-mesh moved barriers and reaction energies by under 0.01 eV on average (under 1%), and by 0.17 eV at most.", "Energies are electronic ones, extrapolated to no smearing, with no zero-point, thermal or entropy terms and no spin–orbit coupling. They hold for this slab and coverage, and the slab's size wasn't varied for this case."], "doubts": ["Some of these results are doubtful; see the notes after them."], "reacting_bonds": {"site_and_mechanism": "in place of an NH₂ bonded to one Al, with the molecule's hydrogen going straight to the NH₂", "bonds_to_form": ["H147–N103", "Al87–N145"], "bonds_to_break": ["N145–H147"], "bonds_free_to_break_or_stay": ["Al87–N103"]}, "outcome": "Two saddles were found on the path.", "values": [{"quantity": "barrier", "definition": "The energy of saddle 2 less that of the adsorbed complex. It's the path's largest rise from a minimum to a later saddle. The path itself starts 0.22 eV above the latter, and no barrier between those two was calculated.", "eV": {"r²SCAN+rVV10": 1.75, "HSE06-D3(BJ)": 1.83, "rev-vdW-DF2": 1.74, "RPBE": 2.04}, "agreement": "The slab's 3 methods with dispersion span 0.09 eV, or 5% of r²SCAN+rVV10's value.", "zero_point_term_to_add_eV": {"r²SCAN+rVV10": -0.02}}, {"quantity": "saddle's energy from the gas", "definition": "The energy of saddle 2 less that of the reactants apart. It's negative where the saddle lies below the gas's level.", "eV": {"r²SCAN+rVV10": 1.2, "HSE06-D3(BJ)": 1.26, "rev-vdW-DF2": 1.22, "RPBE": 2.08}, "agreement": "The slab's 3 methods with dispersion agree on the sign, and span 0.06 eV, or 5% of r²SCAN+rVV10's value. RPBE, without dispersion, has the same sign as r²SCAN+rVV10.", "zero_point_term_to_add_eV": {"r²SCAN+rVV10": 0.04}}, {"quantity": "reverse barrier", "definition": "The energy of saddle 1 less that of intermediate 1. It's the largest such rise on the way back from the path's end.", "eV": {"r²SCAN+rVV10": 0.2, "HSE06-D3(BJ)": 0.21, "rev-vdW-DF2": 0.23, "RPBE": 0.26}, "agreement": "The slab's 3 methods with dispersion span 0.03 eV, or 15% of r²SCAN+rVV10's value.", "zero_point_term_to_add_eV": {"r²SCAN+rVV10": 0.01}}, {"quantity": "largest rise", "definition": "Each method's own largest rise from one state to a later one, between the reactants and the products, among the states that it calculated. In r²SCAN+rVV10 it's from the adsorbed complex to saddle 2.", "eV": {"r²SCAN+rVV10": 1.75, "HSE06-D3(BJ)": 1.83, "rev-vdW-DF2": 1.74, "RPBE": 2.08}, "agreement": "The slab's 3 methods with dispersion span 0.09 eV, or 5% of r²SCAN+rVV10's value.", "zero_point_term_to_add_eV": {"r²SCAN+rVV10": -0.02}}, {"quantity": "adsorption energy", "definition": "The energy of the adsorbed complex less that of the reactants apart. It's negative where the gas binds, before it reacts. Only places near the reacting sites were searched.", "eV": {"r²SCAN+rVV10": -0.56, "HSE06-D3(BJ)": -0.57, "rev-vdW-DF2": -0.52, "RPBE": 0.04}, "agreement": "The slab's 3 methods with dispersion agree on the sign, and span 0.05 eV, or 9% of r²SCAN+rVV10's value. RPBE, without dispersion, has the opposite sign to r²SCAN+rVV10.", "zero_point_term_to_add_eV": {"r²SCAN+rVV10": 0.07}}, {"quantity": "reaction energy", "definition": "The energy of the products apart less that of the reactants apart. It's negative where the step releases energy. The surface after was relaxed from this path's end, and may not be in its lowest form.", "eV": {"r²SCAN+rVV10": 0.32, "HSE06-D3(BJ)": 0.32, "rev-vdW-DF2": 0.31, "RPBE": 0.49}, "agreement": "The slab's 3 methods with dispersion agree on the sign, and span 0.01 eV, or 3% of r²SCAN+rVV10's value. RPBE, without dispersion, has the same sign as r²SCAN+rVV10.", "zero_point_term_to_add_eV": {"r²SCAN+rVV10": -0.04}}, {"quantity": "reaction energy to the lowest product found", "definition": "The same equation's energy, to the lowest product of a separate search over sites and conformers, which a learned potential proposed and DFT relaxed. No path to that product was calculated. This case's series take this value. Its route or site, before it relaxed: in place of an NH₂ bonded to one Al, with the molecule's hydrogen going straight to the NH₂. In it Al87 is bonded to N145, N83, N93 and N81; N145 is bonded to H148, N146 and Al87.", "eV": {"r²SCAN+rVV10": -0.19, "HSE06-D3(BJ)": -0.19, "rev-vdW-DF2": -0.21, "RPBE": 0.01}, "agreement": "The slab's 3 methods with dispersion agree on the sign, and span 0.02 eV, or 11% of r²SCAN+rVV10's value."}, {"quantity": "reaction energy before anything leaves", "definition": "The energy of the path's end less that of the reactants apart.", "eV": {"r²SCAN+rVV10": 1.02, "HSE06-D3(BJ)": 1.08, "rev-vdW-DF2": 1.06, "RPBE": 1.97}, "agreement": "The slab's 3 methods with dispersion agree on the sign, and span 0.06 eV, or 6% of r²SCAN+rVV10's value. RPBE, without dispersion, has the same sign as r²SCAN+rVV10.", "zero_point_term_to_add_eV": {"r²SCAN+rVV10": 0.1}}, {"quantity": "desorption energy of what leaves", "definition": "The energy of the products apart less that of the path's end. It includes the surface's relaxation afterwards, and no barrier to it was searched for.", "eV": {"r²SCAN+rVV10": -0.7, "HSE06-D3(BJ)": -0.76, "rev-vdW-DF2": -0.75, "RPBE": -1.47}, "agreement": "The slab's 3 methods with dispersion agree on the sign, and span 0.06 eV, or 9% of r²SCAN+rVV10's value. RPBE, without dispersion, has the same sign as r²SCAN+rVV10.", "zero_point_term_to_add_eV": {"r²SCAN+rVV10": -0.14}}], "rate_constants": {"about": "log₁₀ of rates in s⁻¹ over one saddle at one site, by harmonic transition-state theory. Each takes its method's energies, and r²SCAN+rVV10's quantum vibrations of the atoms that the zero-point terms cover, with those under 50 cm⁻¹ raised to that. The spread is that of the methods with dispersion. It isn't the whole error, since tunnelling, other paths, anharmonic motion and the other atoms' entropy are left out. None is given where a barrier is too low for the theory, or from a molecule that the method binds by under 3kT. They haven't been checked against measurements, and aren't rates of growth or etching.", "tables": [{"of": "From the gas over saddle 2. It's for a free site and an ideal gas at 1 Torr, and holds while adsorbed molecules mostly desorb again. None is given where they would mostly fill the site.", "rates": [{"celsius": 100, "log10_per_second": {"r²SCAN+rVV10": -16.1, "HSE06-D3(BJ)": -16.9, "rev-vdW-DF2": -16.4, "RPBE": -28.0}, "spread_in_decades": 0.8}, {"celsius": 200, "log10_per_second": {"r²SCAN+rVV10": -12.6, "HSE06-D3(BJ)": -13.2, "rev-vdW-DF2": -12.8, "RPBE": -21.9}, "spread_in_decades": 0.6}, {"celsius": 300, "log10_per_second": {"r²SCAN+rVV10": -10.2, "HSE06-D3(BJ)": -10.8, "rev-vdW-DF2": -10.4, "RPBE": -18.0}, "spread_in_decades": 0.6}, {"celsius": 400, "log10_per_second": {"r²SCAN+rVV10": -8.6, "HSE06-D3(BJ)": -9.1, "rev-vdW-DF2": -8.8, "RPBE": -15.2}, "spread_in_decades": 0.5}]}, {"of": "From the adsorbed complex over saddle 2. The molecule can desorb instead, so this doesn't rank gases by how readily they react.", "rates": [{"celsius": 100, "log10_per_second": {"r²SCAN+rVV10": -11.5, "HSE06-D3(BJ)": -12.5, "rev-vdW-DF2": -11.2, "RPBE": null}, "spread_in_decades": 1.3}, {"celsius": 200, "log10_per_second": {"r²SCAN+rVV10": -6.6, "HSE06-D3(BJ)": -7.4, "rev-vdW-DF2": -6.4, "RPBE": null}, "spread_in_decades": 1.0}, {"celsius": 300, "log10_per_second": {"r²SCAN+rVV10": -3.4, "HSE06-D3(BJ)": -4.1, "rev-vdW-DF2": -3.2, "RPBE": null}, "spread_in_decades": 0.9}, {"celsius": 400, "log10_per_second": {"r²SCAN+rVV10": -1.1, "HSE06-D3(BJ)": -1.7, "rev-vdW-DF2": -1.0, "RPBE": null}, "spread_in_decades": 0.7}]}]}, "notes": ["HSE06-D3(BJ)'s exact exchange is on VASP's coarser grid (PRECFOCK = Fast). "], "states": {"about": "All of these are r²SCAN+rVV10's, unless a key names another method. An atom's number is its place in the cell, and a bonded neighbour is any atom within about 1.3 times the sum of the covalent radii, which at a saddle can be a mere contact. Energies count from the surface before the step, with any arriving gas far away. An imaginary wavenumber is from DFT's curvature along a direction that the optimiser's model gave, so its size is roughly a lower limit. Stiff vibrations are the harmonic ones above 1300 cm⁻¹, of the atoms around the reacting bonds alone. A slab's gap and edges are those of the whole thin slab at its k-points, surface states and underside included, so they aren't the material's own. Where a molecule has no bound empty level, its LUMO is a state of its box. The dipole is the whole cell's, and is positive where its positive end is on top. Bader's charges are from VASP's smooth valence density, in basins that critic2 found, and in tests lay up to 0.23 e from those of our DFT code (about 6% of Si's, and 10% of H's). ", "in_order": [{"state": "the surface before the step", "is": "a minimum", "lengths_Å": {"Al87–N103": 1.83}, "stiff_vibrations_per_cm": [1569, 3299, 3454, 3557], "bonded_neighbours_Å": {"Al87": "N103 1.83, N83 1.89, N93 1.90, N81 1.90", "N103": "H105 1.01, H104 1.02, Al87 1.83"}, "bader_charges_e": {"Al87": 2.42, "N103": -1.62}, "gap_eV": {"r²SCAN+rVV10": 4.14, "HSE06-D3(BJ)": 4.92}, "band_edges_from_the_vacuum_eV": {"r²SCAN+rVV10": {"highest_filled": -5.28, "lowest_empty": -1.14}, "HSE06-D3(BJ)": {"highest_filled": -5.92, "lowest_empty": -1.0}}, "dipole_e_Å": 0.0}, {"state": "the arriving gas", "is": "a molecule of N₂H₄", "lengths_Å": {"N145–H147": 1.02}, "stiff_vibrations_per_cm": [1328, 1666, 1680, 3418, 3430, 3524, 3530], "bonded_neighbours_Å": {"N145": "H148 1.01, H147 1.02, N146 1.43", "H147": "N145 1.02"}, "bader_charges_e": {"N145": -0.81, "H147": 0.4}, "homo_lumo_gap_eV": {"r²SCAN+rVV10": 5.76, "HSE06-D3(BJ)": 6.31}}, {"state": "the adsorbed complex", "is": "a minimum off the path, the lowest that was found with the gas whole, which may lie at another site", "energy_eV": -0.56, "lengths_Å": {"N145–H147": 1.03, "H147–N103": 2.03, "N145–H108": 2.05}, "bonded_neighbours_Å": {"N103": "H104 1.01, H105 1.02, Al87 1.83", "H108": "N106 1.02", "N145": "H148 1.02, H147 1.03, N146 1.44", "H147": "N145 1.03"}, "bader_charges_e": {"N103": -1.65, "H108": 0.45, "N145": -0.88, "H147": 0.48, "sum over the atoms from the gas": -0.01}, "gap_eV": {"r²SCAN+rVV10": 4.05, "HSE06-D3(BJ)": 4.7}, "dipole_e_Å": 0.22}, {"state": "the path's start", "is": "a minimum", "energy_eV": -0.34, "lengths_Å": {"H147–N103": 2.02, "Al87–N145": 3.72, "N145–H147": 1.02, "Al87–N103": 1.83}}, {"state": "saddle 1", "is": "a saddle", "energy_eV": 0.89, "lengths_Å": {"H147–N103": 1.05, "Al87–N145": 3.56, "N145–H147": 1.88, "Al87–N103": 1.92}, "angles_deg": {"N145–H147–N103": 150, "Al87–N103–H147": 106, "H147–N145–Al87": 40, "N103–Al87–N145": 53}, "imaginary_wavenumber_per_cm": 440, "bonded_neighbours_Å": {"Al87": "N81 1.86, N83 1.87, N93 1.88, N103 1.92", "N103": "H104 1.02, H105 1.03, H147 1.05, Al87 1.92", "N145": "H148 1.03, N146 1.48", "H147": "N103 1.05"}, "bader_charges_e": {"Al87": 2.41, "N103": -1.58, "N145": -0.93, "H147": 0.57}, "gap_eV": {"r²SCAN+rVV10": 2.08, "HSE06-D3(BJ)": 2.82}, "dipole_e_Å": -0.14}, {"state": "intermediate 1", "is": "a minimum", "energy_eV": 0.69, "lengths_Å": {"H147–N103": 1.14, "Al87–N145": 3.9, "N145–H147": 2.28, "Al87–N103": 1.9}, "bonded_neighbours_Å": {"Al87": "N81 1.87, N83 1.87, N93 1.88, N103 1.90", "N103": "H104 1.02, H105 1.03, H147 1.14, Al87 1.90", "N145": "H148 1.02, N146 1.47", "H147": "N103 1.14"}, "bader_charges_e": {"Al87": 2.41, "N103": -1.58, "N145": -0.9, "H147": 0.52}, "gap_eV": {"r²SCAN+rVV10": 2.23, "HSE06-D3(BJ)": 2.95}, "dipole_e_Å": -0.05}, {"state": "saddle 2", "is": "a saddle", "energy_eV": 1.2, "lengths_Å": {"H147–N103": 1.07, "Al87–N145": 2.6, "N145–H147": 2.04, "Al87–N103": 1.96}, "angles_deg": {"N145–H147–N103": 104, "Al87–N103–H147": 100, "H147–N145–Al87": 61, "N103–Al87–N145": 65}, "bonded_neighbours_Å": {"Al87": "N93 1.89, N81 1.90, N103 1.96, N83 1.97", "N103": "H105 1.02, H104 1.02, H147 1.07, Al87 1.96", "N145": "H148 1.02, N146 1.46", "H147": "N103 1.07"}, "bader_charges_e": {"Al87": 2.42, "N103": -1.51, "N145": -0.95, "H147": 0.52}, "gap_eV": {"r²SCAN+rVV10": 2.6, "HSE06-D3(BJ)": 3.39}, "dipole_e_Å": 0.04}, {"state": "the path's end", "is": "a minimum", "energy_eV": 1.02, "lengths_Å": {"H147–N103": 1.04, "Al87–N145": 2.04, "N145–H147": 2.1, "Al87–N103": 2.12}, "bonded_neighbours_Å": {"Al87": "N93 1.94, N81 1.95, N145 2.04, N83 2.05, N103 2.12", "N103": "H105 1.02, H104 1.02, H147 1.04, Al87 2.12", "N145": "H148 1.02, N146 1.46, Al87 2.04", "H147": "N103 1.04"}, "bader_charges_e": {"Al87": 2.43, "N103": -1.44, "N145": -1.05, "H147": 0.5}, "gap_eV": {"r²SCAN+rVV10": 3.3, "HSE06-D3(BJ)": 4.06}, "dipole_e_Å": 0.19}, {"state": "the surface after the step", "is": "a minimum", "lengths_Å": {"Al87–N145": 1.84}, "stiff_vibrations_per_cm": [1423, 1661, 3266, 3345, 3453, 3469], "bonded_neighbours_Å": {"Al87": "N145 1.84, N83 1.89, N93 1.89, N81 1.90", "N145": "H148 1.01, N146 1.45, Al87 1.84"}, "bader_charges_e": {"Al87": 2.41, "N145": -1.16}, "gap_eV": {"r²SCAN+rVV10": 3.91, "HSE06-D3(BJ)": 4.65}, "band_edges_from_the_vacuum_eV": {"r²SCAN+rVV10": {"highest_filled": -4.9, "lowest_empty": -0.99}, "HSE06-D3(BJ)": {"highest_filled": -5.59, "lowest_empty": -0.94}}, "dipole_e_Å": 0.09}, {"state": "the leaving gas", "is": "a molecule of NH₃", "lengths_Å": {"H147–N103": 1.01}, "stiff_vibrations_per_cm": [1663, 1665, 3450, 3570, 3576], "bonded_neighbours_Å": {"N103": "H104 1.01, H147 1.01, H105 1.01", "H147": "N103 1.01"}, "bader_charges_e": {"N103": -1.22, "H147": 0.4}, "homo_lumo_gap_eV": {"r²SCAN+rVV10": 6.21, "HSE06-D3(BJ)": 6.76}}]}, "structures": {"about": "Positions in Å of the reacting groups and the atoms that hold them, with the vacuum along +z. The slab is periodic in its plane, so two bonded atoms may be printed a cell apart. The minima and saddles are r²SCAN+rVV10's."}, "notes_on_the_results": {"doubts": ["The products apart lie below the path's end, so the surface or the molecule has rearranged, and the desorption energy is no plain binding energy.", "Another proposed path, which might be lower, came to nothing in DFT. A self-consistent calculation didn't converge."]}, "run_times": ["search for the step's paths with the learned potential PET-MAD and D3(BJ) (150 atoms): 8,311 s on 16 vCPUs (AMD EPYC).", "first guesses at the step's saddles with the learned potential PET-MAD and D3(BJ) (150 atoms): 674 s on 16 vCPUs (AMD EPYC).", "searches for saddles and their ends with a learned potential, and not DFT, 3 runs (150 atoms): 33 to 353 s each on one shared H100.", "turning groups about their bonds, with no energies: 3 s on 4 vCPUs (Intel Xeon).", "relaxations with a learned potential, and not DFT, 2 runs (146 to 150 atoms): 21 to 24 s each on one shared H100.", "checks of the proposed structures with the learned potential PET-MAD and D3(BJ), 2 runs (150 atoms): 47 to 267 s each on 8 vCPUs (AMD EPYC, Intel Xeon).", "r²SCAN+rVV10 relaxation in VASP, with the learned potential PET-MAD choosing the steps, 10 runs (144 to 150 atoms): 221 to 2,278 s each on 32 vCPUs (AMD EPYC, Intel Xeon).", "r²SCAN+rVV10 single point in VASP, after a rough start in RPBE, 15 runs (144 to 150 atoms): 190 to 307 s each on 32 vCPUs (AMD EPYC, Intel Xeon).", "r²SCAN+rVV10 relaxation of a molecule in VASP, with the learned potential PET-MAD choosing the steps, 2 runs (4 to 6 atoms): 84 to 188 s each on 8 vCPUs (AMD EPYC).", "r²SCAN+rVV10 single point of a molecule in VASP, after a rough start in RPBE, 2 runs (4 to 6 atoms): 88 to 118 s each on 8 vCPUs (AMD EPYC).", "r²SCAN+rVV10 search for saddles and their ends in VASP, with the learned potential PET-MAD choosing the steps (150 atoms): 36,102 s on 32 vCPUs (AMD EPYC).", "search for the lowest product with the learned potential PET-MAD and D3(BJ) (150 atoms): 732 s on 16 vCPUs (AMD EPYC).", "rev-vdW-DF2 single point in VASP, after a rough start in RPBE, 8 runs (144 to 150 atoms): 113 to 214 s each on 16 vCPUs (AMD EPYC, Intel Xeon).", "RPBE single point in VASP, after a rough start in RPBE, 8 runs (144 to 150 atoms): 95 to 175 s each on 16 vCPUs (AMD EPYC, Intel Xeon).", "HSE06-D3(BJ) single point in VASP, after a rough start in RPBE, 8 runs (144 to 150 atoms): 276 to 1,544 s each on 32 vCPUs (AMD EPYC, Intel Xeon).", "rev-vdW-DF2 single point of a molecule in VASP, after a rough start in RPBE, 2 runs (4 to 6 atoms): 40 to 43 s each on 8 vCPUs (AMD EPYC).", "RPBE single point of a molecule in VASP, after a rough start in RPBE, 2 runs (4 to 6 atoms): 23 to 24 s each on 8 vCPUs (AMD EPYC).", "HSE06-D3(BJ) single point of a molecule in VASP, after a rough start in RPBE, 2 runs (4 to 6 atoms): 35 to 37 s each on 8 vCPUs (AMD EPYC).", "r²SCAN+rVV10 force constants by finite differences in VASP, 7 runs (144 to 150 atoms): 3,589 to 7,623 s each on 32 vCPUs (AMD EPYC).", "r²SCAN+rVV10 force constants by finite differences in VASP, 2 runs (4 to 6 atoms): 529 to 969 s each on 8 vCPUs (AMD EPYC)."]}